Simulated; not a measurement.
{"subject": "Segregation of B to the coincidence interface of Cu(111) with two sheets of graphene", "series": ["Guests at the coincidence interface of Cu(111) with two sheets of graphene, in which the guest changes", "B at the interfaces of Cu (fcc), in which the other material or the faces that meet changes"], "method": "Plane-wave PAW r²SCAN+rVV10, at a cutoff of 450 eV, with no spin–orbit coupling, zero-point energy or entropy. The periodic cell has 136 sites and one guest for every 0.66 nm² of the interface, 8.7 Å from its images. Its size is fixed, and its second interface, whose atoms are held, is 15.5 Å away across the Cu. The learned potential PET-MAD proposed forms at the interface from 64 starts. r²SCAN+rVV10 relaxed 9 of those forms, mostly the likeliest to be lowest. The perfect crystal, in a cell of 108 sites, was searched likewise. The starts had the guest both on sites and in holes, and an atom that it replaces goes to the perfect crystal. A guest beside a vacancy wasn't tried, and a large one may lie lower there. Nor was it tried on the sites of the C or inside that, where it may lie lower. Relaxations ran to 0.015 eV/Å, looser than the program's default, on 6 k-points with a Gaussian smearing of 0.25 eV. Each energy is a single point on 36 k-points, at a smearing of 0.15 eV, with a search for lower electronic states, extrapolated to no smearing. In those the program solves a few k-points and interpolates to the rest, which isn't its default, and the search's trials take a coarser mesh. The other cells' meshes are about as dense. The other methods are such single points on r²SCAN+rVV10's lowest structures, scaled to their own volume of Cu: rev-vdW-DF2 (390 eV, lengths × 1.0138) and RPBE+D4 (390 eV, lengths × 0.998). Neighbours are an element's atoms up to 1.25 times as far as its nearest. A segregation energy is a form's energy less that of the guest's lowest form in the perfect crystal, so a negative one means that the interface binds it. Whether the guest would dissolve or precipitate isn't tested.", "known_errors": "In our tests on 6 cases at interfaces, twice the area moved the lowest segregation energy by 0.04 eV on average (8% of the mean size, and at most 0.11 eV), and the change in the work of separation by 0.07 eV on average (8% of the mean size, and at most 0.18 eV). Harder searches on other potentials found a form over 0.05 eV lower, in the bulk or at the interface, in none of 20 random cases, and on the faces in 4 of 20. None of those tests had a compound wire or SiO2. ", "lab_check": "Too few measurements could be compared to pass or fail our segregation energies at interfaces. Against the only one, a loosely measured enthalpy at Al's interface with Al₂O₃, r²SCAN bound the guest too weakly, by 57% of the measured size.", "clean_interface": {"method": "r²SCAN+rVV10", "surface_cells_of_wire_and_partner": [12, 13], "angle_between_their_shortest_lattice_vectors_deg": 16.1, "wire_strain_percent": 0, "partner_principal_strains_percent": [-1.5, -1.5], "wire_thickness_A": 15.5, "partner_thickness_A": 6.6, "wire_atoms_in_a_full_layer": 12, "wire_atoms_added_at_the_interface": 0, "wires_outer_layers": [{"atoms": 12, "spacing_from_the_partners_first_layer_A": 3.26}], "pairs_across_the_interface": {"Cu-C": {"shortest_A": 3.28}}, "work_of_separation_J_m2": 0.49, "work_of_parting_one_layer_within_the_wire_J_m2": 3.25, "found_by": "learned potentials' searches over translations and the number of the wire's atoms, with the lowest forms relaxed in r²SCAN+rVV10. The orientation and termination were chosen, and the interface was kept sharp."}, "doubts": ["Some of these results are doubtful; see the notes after them."], "in_the_perfect_crystal": [{"form": "interstitial", "r²SCAN+rVV10": {"nearest_site_of_the_clean_cell_A": 1.78, "guest_to_neighbours_A": {"Cu": [1.93, 1.93, 1.93, 1.93, 1.93, 1.93]}, "guest_Voronoi_volume_A3": 7.2, "largest_move_of_the_host_A": 0.15, "guest_Bader_charge_e": -0.23}}, {"form": "in place of Cu", "r²SCAN+rVV10": {"site_without_the_guest": {"neighbours": "12 Cu at a mean 2.52 Å", "Voronoi_volume_A3": 11.3}, "guest_to_neighbours_A": {"Cu": [2.45, 2.45, 2.45, 2.45, 2.45, 2.46, 2.46, 2.46, 2.46, 2.46, 2.46, 2.47]}, "guest_Voronoi_volume_A3": 10.5, "largest_move_of_the_host_A": 0.06, "guest_Bader_charge_e": -0.36, "above_the_lowest_eV": 0.04}}], "at_the_interface": [{"form": "near a site of Cu, whose atom it has pushed into a hole, 2.2 Å from the plane", "such_places_per_nm2": 4.56, "r²SCAN+rVV10": {"site_without_the_guest": {"neighbours": "9 Cu at a mean 2.51 Å and 8 C at a mean 3.72 Å", "Voronoi_volume_A3": 14.2}, "guest_off_that_site_A": 0.75, "guest_to_neighbours_A": {"Cu": [1.91, 2.04, 2.07, 2.12, 2.14, 2.35]}, "guest_Voronoi_volume_A3": 8.8, "largest_move_of_the_host_but_for_the_pushed_atom_A": 0.2, "guest_Bader_charge_e": -0.27, "segregation_energy_eV": -0.53}}, {"form": "near a site of Cu, whose atom it has pushed into a hole, 2.2 Å from the plane", "such_places_per_nm2": 4.56, "r²SCAN+rVV10": {"site_without_the_guest": {"neighbours": "9 Cu at a mean 2.51 Å and 8 C at a mean 3.72 Å", "Voronoi_volume_A3": 14.2}, "guest_off_that_site_A": 0.75, "guest_to_neighbours_A": {"Cu": [1.91, 2.05, 2.06, 2.12, 2.14, 2.34]}, "guest_Voronoi_volume_A3": 8.7, "largest_move_of_the_host_but_for_the_pushed_atom_A": 0.18, "guest_Bader_charge_e": -0.27, "segregation_energy_eV": -0.51}}, {"form": "near a site of Cu, whose atom it has pushed into a hole, 2.2 Å from the plane", "such_places_per_nm2": 4.56, "r²SCAN+rVV10": {"site_without_the_guest": {"neighbours": "9 Cu at a mean 2.51 Å and 8 C at a mean 3.72 Å", "Voronoi_volume_A3": 14.2}, "guest_off_that_site_A": 0.74, "guest_to_neighbours_A": {"Cu": [1.91, 2.03, 2.09, 2.1, 2.16, 2.34, 2.35]}, "guest_Voronoi_volume_A3": 8.8, "largest_move_of_the_host_but_for_the_pushed_atom_A": 0.24, "guest_Bader_charge_e": -0.27, "segregation_energy_eV": -0.51}}, {"form": "near a site of Cu, whose atom it has pushed into a hole, 2.1 Å from the plane", "such_places_per_nm2": 4.56, "r²SCAN+rVV10": {"site_without_the_guest": {"neighbours": "9 Cu at a mean 2.51 Å and 8 C at a mean 3.70 Å", "Voronoi_volume_A3": 14.2}, "guest_off_that_site_A": 0.69, "guest_to_neighbours_A": {"Cu": [1.92, 2.06, 2.07, 2.13, 2.14, 2.34]}, "guest_Voronoi_volume_A3": 8.8, "largest_move_of_the_host_but_for_the_pushed_atom_A": 0.21, "guest_Bader_charge_e": -0.28, "segregation_energy_eV": -0.5}}, {"form": "in place of Cu, 1.6 Å from the plane", "such_places_per_nm2": 4.56, "r²SCAN+rVV10": {"site_without_the_guest": {"neighbours": "9 Cu at a mean 2.51 Å and 8 C at a mean 3.69 Å", "Voronoi_volume_A3": 14.2}, "guest_off_that_site_A": 0.48, "guest_to_neighbours_A": {"Cu": [2.15, 2.15, 2.21, 2.22, 2.27, 2.4, 2.42]}, "guest_Voronoi_volume_A3": 12.2, "largest_move_of_the_host_A": 0.17, "guest_Bader_charge_e": -0.36, "segregation_energy_eV": -0.33}}, {"form": "in place of Cu, 1.6 Å from the plane (the roomiest site)", "such_places_per_nm2": 4.56, "r²SCAN+rVV10": {"site_without_the_guest": {"neighbours": "9 Cu at a mean 2.51 Å and 8 C at a mean 3.72 Å", "Voronoi_volume_A3": 14.2}, "guest_off_that_site_A": 0.47, "guest_to_neighbours_A": {"Cu": [2.15, 2.16, 2.22, 2.22, 2.27, 2.41, 2.41]}, "guest_Voronoi_volume_A3": 12.2, "largest_move_of_the_host_A": 0.17, "guest_Bader_charge_e": -0.36, "segregation_energy_eV": -0.33}}], "lowest_form": {"segregation_energy_eV": {"r²SCAN+rVV10": -0.53, "rev-vdW-DF2": -0.36, "RPBE+D4": -0.52}, "agreement": "The methods agree on the sign. In r²SCAN+rVV10, rev-vdW-DF2 and RPBE+D4 the interface binds the guest. They span 0.17 eV, or 32% of the largest."}, "structure": {"about": "The lowest form at the interface, relaxed in r²SCAN+rVV10, in Å, from the guest outwards. The interface is normal to z.", "cell": [[7.552, 4.36, 0.0], [-7.552, 4.36, 0.0], [0.0, 0.0, 22.1]], "atoms": "B 0.00 0.00 0.00; Cu 0.12 -0.88 1.69; Cu -1.22 0.24 -1.62; Cu 1.31 0.23 -1.59; Cu -1.20 1.66 0.52; Cu 1.30 1.62 0.53; Cu 0.05 -1.88 -1.41; Cu -2.28 -0.54 0.50; Cu 2.45 -0.55 0.51; Cu 0.05 2.41 -1.53; Cu -1.19 -2.76 0.58; Cu 1.33 -2.77 0.56; Cu -2.46 -1.98 -1.51; Cu 2.56 -1.98 -1.51; Cu 0.05 0.96 -3.62; Cu -2.48 2.40 -1.51; Cu 2.58 2.40 -1.50; Cu 0.07 3.81 0.54; C -0.35 -0.44 3.84; C 0.04 0.91 3.87; Cu -1.21 -1.25 -3.58; Cu 1.30 -1.24 -3.57; Cu -3.71 0.20 -1.50; Cu 3.81 0.21 -1.50; Cu -3.71 1.65 0.52; C 0.62 -1.45 3.84; Cu 3.84 1.65 0.53; C -1.71 -0.78 3.87; C 1.40 1.24 3.88; C -0.93 1.91 3.86; Cu -2.49 0.96 -3.59; C 1.98 -1.11 3.86; Cu 2.57 0.95 -3.58; C 2.37 0.23 3.87; C -2.68 0.23 3.86; C -2.28 1.57 3.85; C 0.23 -2.80 3.86; Cu -1.22 3.13 -3.55; C -2.09 -2.12 3.87; Cu 0.05 -3.41 -3.51; Cu 1.31 3.13 -3.55; C 1.78 2.58 3.87; Cu -4.92 -0.55 0.53; C -0.54 3.25 3.86; C -1.13 -3.13 3.87; Cu 5.05 -0.53 0.53; Cu -3.72 -1.24 -3.55; C 2.95 -2.12 3.86; C 0.81 3.58 3.86; Cu 3.81 -1.23 -3.55; C 3.72 0.57 3.86; C -4.03 -0.11 3.86; Cu 0.05 -0.51 -5.62; C 4.10 1.91 3.87; Cu -1.22 1.68 -5.63; Cu 1.31 1.68 -5.63; C 4.30 -1.78 3.85; C -4.42 -1.45 3.86; C 4.69 -0.44 3.85; Cu -2.47 -0.51 -5.62; Cu 2.56 -0.51 -5.61; Cu -4.99 0.94 -3.55; Cu 5.08 0.94 -3.54; Cu -1.21 -2.70 -5.60; Cu 1.30 -2.69 -5.60; C -5.00 0.90 3.86; Cu -6.24 0.22 -1.49; Cu 6.35 0.22 -1.48; Cu 0.05 3.85 -5.59; Cu -3.74 1.68 -5.61; Cu 3.83 1.68 -5.61; C -0.35 -0.41 7.11; C 6.04 -0.11 3.86; C 1.00 -0.07 7.11; C -1.32 0.60 7.11; C -0.74 -1.75 7.11; C 1.39 1.27 7.11; C -0.93 1.94 7.11; C -6.35 0.56 3.86; C 1.97 -1.08 7.11; C 0.42 2.28 7.11; Cu -4.98 -0.51 -5.60; Cu 5.08 -0.51 -5.60; C -2.68 0.27 7.11; C 0.23 -2.75 7.11; C 1.58 -2.42 7.11; C -2.10 -2.08 7.10; Cu -1.22 0.22 -7.67; Cu 1.30 0.22 -7.66; C 2.75 1.61 7.11; C -3.06 -1.08 7.11; C 3.33 -0.74 7.11; Cu 0.04 -1.97 -7.66; C -1.90 2.95 7.11; C 0.81 3.62 7.11; Cu 0.04 2.40 -7.66; C 3.71 0.60 7.10; C -3.64 1.27 7.11; C -0.16 -4.09 7.11; Cu -2.47 -1.97 -7.66; Cu 2.55 -1.97 -7.66; Cu -2.48 2.40 -7.66; Cu 2.57 2.40 -7.66; C 4.29 -1.75 7.11; C -4.42 -1.41 7.11; Cu -3.73 0.22 -7.66; Cu 3.82 0.22 -7.66; C -5.00 0.94 7.11; C 5.07 0.94 7.10; C -5.39 -0.40 7.11; C 6.04 -0.07 7.10; Cu 0.04 0.94 -9.70; Cu -1.22 -1.24 -9.70; Cu 1.29 -1.24 -9.70; Cu -6.25 0.21 -7.65; Cu 6.34 0.21 -7.65; Cu -2.48 0.94 -9.70; Cu 2.55 0.94 -9.70; Cu -1.22 3.12 -9.70; Cu 1.30 3.12 -9.70; Cu 0.04 -3.42 -9.70; Cu 0.03 -0.52 10.37; Cu -3.74 -1.24 -9.70; Cu 3.81 -1.24 -9.70; Cu -1.22 1.66 10.37; Cu 1.29 1.66 10.37; Cu -2.49 -0.52 10.37; Cu 2.55 -0.52 10.37; Cu -1.23 -2.69 10.37; Cu 1.29 -2.70 10.37; Cu -5.00 0.94 -9.70; Cu 5.07 0.94 -9.70; Cu 0.04 3.84 10.37; Cu -3.74 1.66 10.37; Cu 3.81 1.66 10.37; Cu -5.00 -0.52 10.37; Cu 5.07 -0.52 10.37"}, "notes_on_the_results": {"doubts": ["In RPBE+D4, at the interface, the program questioned a state or an energy (dispersion_reference_change)."]}, "run_times": ["r²SCAN+rVV10 stresses of the perfect crystal, for its lattice, in the DFT code (1 atoms): 5 s on 16 vCPUs (AMD EPYC).", "relaxations with the learned potential PET-MAD, which propose the guest's sites, 2 runs (108 to 136 atoms): 85 to 350 s each on 16 vCPUs (AMD EPYC, Intel Xeon).", "r²SCAN+rVV10 relaxation, 16 runs (108 to 137 atoms): 95 to 1,856 s each on 8 vCPUs (AMD EPYC, Intel Xeon).", "r²SCAN+rVV10 single point, with a search for lower electronic states, in the DFT code, 4 runs (108 to 136 atoms): 357 to 677 s each on 16 vCPUs (AMD EPYC, AMD EPYC 9755).", "rev-vdW-DF2 stresses of the perfect crystal, for its lattice, in the DFT code (1 atoms): 6 s on 16 vCPUs (AMD EPYC).", "rev-vdW-DF2 single point, with a search for lower electronic states, in the DFT code, 2 runs (108 to 109 atoms): 392 to 694 s each on 8 vCPUs (AMD EPYC).", "RPBE+D4 stresses of the perfect crystal, for its lattice, in the DFT code (1 atoms): 6 s on 16 vCPUs (AMD EPYC).", "RPBE+D4 single point, with a search for lower electronic states, in the DFT code, 2 runs (108 to 109 atoms): 452 to 1,023 s each on 8 vCPUs (AMD EPYC, Intel Xeon).", "r²SCAN+rVV10 single point, with a search for lower electronic states, in the DFT code, 6 runs (136 to 137 atoms): 34 to 40 s each on one H100.", "rev-vdW-DF2 single point, with a search for lower electronic states, in the DFT code, 2 runs (136 to 137 atoms): 227 to 446 s each on 16 vCPUs (AMD EPYC, AMD EPYC 9755).", "RPBE+D4 single point, with a search for lower electronic states, in the DFT code, 2 runs (136 to 137 atoms): 257 to 443 s each on 16 vCPUs (AMD EPYC, AMD EPYC 9755)."]}